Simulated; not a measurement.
{"film": "amorphous InGaZnO₄ of low density (5.53 g/cm³)", "defect": "two H in an oxygen vacancy", "series": "Pairs of H in oxygen vacancies in amorphous InGaZnO₄ of low density (5.53 g/cm³), from site to site", "method": "Plane-wave PAW DFT in our DFT code, at the one k-point (¼, ¼, ¼) and at the film's own fixed lattice. r²SCAN found the structures, with the middle of a smooth cutoff at 330 eV in the searches and then at 540 eV. HSE06, DD-PBE0 and HISS are single points at those structures, at 510 eV. DD-PBE0 has 1/ε∞ = 0.292 of exact exchange, by the film's calculated ε∞, and HISS is a double range-separated hybrid. An even number of electrons was relaxed without spin, and then tested for a lower magnetic state in r²SCAN, but in the hybrids only at saddles with a narrow gap. \"HSE06, relaxed\" is no single point, but has each structure converged again in HSE06. At each charge DFT relaxed starting structures about the site, and for a full shell that stayed there a learned potential proposed more. The lowest form at the site was taken, which needn't be the lowest in the cell. Where hops were searched, it then settled, step by step, into any lower minimum that it reaches with its electrons kept, either over less than 0.2 eV or, if that minimum is no hop away, by a way no higher than its lowest hop. Values are for the settled form unless they say otherwise. At charge 0 only forms with both H on metals were searched, and others may lie lower. At +2, which was searched less widely, the pair is H₂, or one H on metal with a hydroxyl near it. A formation energy has the Fermi level at the conduction edge, counts O from ½O₂ and H from ½H₂ at rest, and has Kumagai and Oba's correction for a charge's images. A level (q/q′) is the Fermi level at which those charges tie. Levels are counted from the same method's conduction edge in the perfect cell, with its atoms at rest, so a negative one is in the gap and a positive one in the band. That edge is at Γ, from a 2×2×2 mesh. Electrons that spread over more than a quarter of the atoms are the band's, and give no value. Atoms' shares and charges, lengths and harmonic wavenumbers are r²SCAN's. A free energy adds the ideal gas and three modes for each atom that comes or goes, and no other change in the film's vibrations or edges. To see whether the glass itself had relaxed, each full shell's form was undone, with any missing O put back in the best of up to 25 holes. A form one hop away wasn't, and may include such a gain. It's the end of one of the lowest few hops, and others may end lower. In, Ga and Zn count as bonded to O within 2.65, 2.35 and 2.5 Å, and to H within 2.45, 2.2 and 2.25. A bond to O is broken or made if it passes that by 0.15 Å on both sides. Coordinates are in Å from the O, the vacant site, the H or the middle of two H.", "film's_making": "The film is modelled by 8 cubic, periodic and stoichiometric cells of 168 atoms, with no surface and no hydrogen of their own. A learned potential cooled each from a melt, at 10 K/ps from 1,900 to 700 K, in a swollen box that it then released, which left it less dense, with wider voids. r²SCAN relaxed the cells to zero pressure, though a cube keeps a shear stress of about 1 GPa, and aged them: it put a vacancy (neutral, and +2) or a proton at each O, or a hydride beside each metal atom, relaxed, undid that and relaxed again, and kept any form that was over 0.04 eV lower with no O–O or metal–metal bond. A wider search can still find lower ones. A sputtered or ALD film isn't made so, and its structure may differ.", "known_errors": "At 34 sites r²SCAN's search was repeated with twice the effort and another seed. Of their 60 forms, 49 kept their energy within 0.05 eV. Seven came out lower, by up to 0.4 eV (about 30% of r²SCAN's gap), and four higher, by up to 0.75. Forms in five compositions were relaxed again in cells eight times as large, in r²SCAN at the lower cutoff and with no new search. Some bare vacancies then gave their electrons to the band, and fell by 0.4 to 1.5 eV (30% of r²SCAN's gap or more), so the small cell can hold forms that a film wouldn't. They were all three neutral ones whose filled level lay within 0.3 eV of the conduction edge, three of 13 from there to 0.7, and seven of nine at +1 within 0.6, but none of 13 deeper forms. With electrons kept at the defect, 39 levels moved by 0.05 eV (root mean square; 4% of that gap), and 81 formation energies by 0.06, but 20 others, in which more than five atoms move over 0.5 Å, by 0.18 (15%). At the same structures, 16 r²SCAN levels differed in VASP by 0.04 eV, and 40 formation energies by 0.07 (root mean squares; 3 and 5% of the gap). From each method's conduction edge, 29 levels lay on average 0.57 eV higher in r²SCAN than in the RPA with G₀W₀'s edge, and 0.40 higher in HSE06 (19 and 14% of G₀W₀'s gap). DD-PBE0's and HISS's differed from the RPA's by 2 and 5% of it (root mean squares), though their gaps are 17% wider.", "lab_check": "We found no measured thermodynamic level or formation energy of this defect in an amorphous film, so those and their trends with composition are unchecked. HSE06's gap of amorphous InGaZnO₄ is 21% under measured ones, and DD-PBE0's and HISS's are 8 to 9% over.", "cell": {"atoms": "In24 Ga24 Zn24 O96", "side_Å": 12.94, "film's_density_g/cm³": 5.53}, "site": "cell 2, site 166 (In3Ga), an O that was chosen at random, apart from its cell's others", "that_O_in_the_perfect_film": {"its_metals_(and_how_many_O_each_has)": "Ga at 1.87 Å (4 O), In at 2.11 Å (5 O), In at 2.24 Å (6 O), In at 2.42 Å (5 O)", "Bader_charge_e": -1.32, "electron's_potential_energy_over_the_mean_at_O_eV": -0.03, "atoms_within_3.5_Å_xyz": "O 0.00 0.00 0.00; Ga -0.69 -0.25 -1.72; In -1.41 -0.74 1.38; In 0.25 1.95 1.07; In 2.37 -0.47 -0.16; O 2.23 1.59 0.12; O -0.66 0.76 2.61; O 0.31 1.02 -2.68; O 1.64 -2.37 0.47; O -0.55 -2.02 -2.12; O -2.41 0.40 -1.79; O -0.16 3.00 -0.70; O -2.37 -2.22 0.23; O 2.25 -1.19 -2.13; Zn 1.06 -2.86 -1.30; O -3.33 0.17 1.05"}, "cell's_gap_eV": {"r²SCAN": 1.25, "HSE06": 2.41, "DD-PBE0": 3.51, "HISS": 3.3, "HSE06, relaxed": 2.49}, "calculated_static_permittivity_in_the_correction": 11.0, "charges": [{"charge": "+2", "starting_structures": "31, of which 1 went to another place or bonding", "hydrogen_is": "one H on metal and a hydroxyl", "hydrogen": [{"nearest_O_Å": 2.729, "its_metals": "Ga at 1.62 Å (3 O), In at 2.11 Å (5 O)", "other_H_Å": 2.775, "Bader_charge_e": -0.48}, {"nearest_O_Å": 0.984, "next_O_Å": 1.82, "between_those_O_Å": 2.7, "nearest_O's_metals": "Ga at 1.87 Å (3 O), In at 2.18 Å (5 O)", "other_H_Å": 2.775, "Bader_charge_e": 0.62}], "from_the_chosen_site_Å": 1.67, "film's_change": {"furthest_move": "Zn by 0.93 Å", "move_over_0.5_Å": "2 Zn", "bonds_broken": "1 In–O and 2 Zn–O", "bonds_made": "2 Zn–O"}, "atoms_within_3.5_Å_xyz": "H 0.44 1.15 0.64; H -0.44 -1.15 -0.64; Ga 0.00 1.10 -0.92; O 0.04 -0.72 -1.38; O -1.47 -0.94 0.85; In -0.78 0.54 2.24; O -1.71 1.68 -1.12; O 2.46 -1.09 1.16; In -3.00 0.23 -0.14; O 1.06 2.25 -1.89; Zn 2.72 -1.94 -0.56; O 3.10 0.02 -1.41; O -2.62 1.44 1.68; O 0.18 -1.09 3.26; In 3.32 0.73 0.55", "H's_wavenumbers_cm⁻¹": [3368, 1664, 1111, 887, 713, 657], "formation_energy_eV": {"r²SCAN": 2.4, "HSE06": 2.6, "DD-PBE0": 3.55, "HISS": 3.54, "HSE06, relaxed": 2.66}, "of_which_the_images'_correction_in_r²SCAN_eV": 0.44, "to_add_for_a_free_energy_eV": {"for its O, against 0.2 bar of O₂": {"100 °C": -0.39}, "for its H, against 0.05 bar of H₂": {"100 °C": 0.75}, "note": "Those two gases can't be in equilibrium together. In H₂, water sets a far lower potential for O, which wasn't calculated."}}, {"charge": "+1", "starting_structures": "2, of which 2 gave electrons to the conduction band", "no_form": "r²SCAN found none here, and the hybrids weren't tried."}, {"charge": "0", "starting_structures": "39, of which 14 went to another place or bonding", "hydrogen_is": "two H on metals", "hydrogen": [{"nearest_O_Å": 2.559, "its_metals": "Zn at 1.55 Å (2 O), Zn at 1.81 Å (4 O)", "other_H_Å": 5.664, "Bader_charge_e": -0.38}, {"nearest_O_Å": 2.73, "its_metals": "Ga at 1.64 Å (3 O), In at 2.11 Å (5 O)", "other_H_Å": 5.664, "Bader_charge_e": -0.49}], "from_the_chosen_site_Å": 2.98, "film's_change": {"furthest_move": "O by 0.92 Å", "move_over_0.5_Å": "2 O, 1 Zn and 1 In", "bonds_broken": "1 In–O, 1 Ga–O and 2 Zn–O", "bonds_made": "1 In–O and 1 Zn–O"}, "atoms_within_3.5_Å_xyz": "O 1.26 0.50 -0.07; Zn -0.14 1.70 0.38; In 1.68 -0.40 1.74; O 0.09 1.12 2.23; O -0.77 0.51 -2.34; In -2.24 -0.45 -1.06; O -0.98 -2.19 -1.29; O -2.57 0.53 0.77; H -1.08 2.57 -0.50; H 1.08 -2.57 0.50; Ga 0.77 -0.29 -2.91; Ga 0.73 -2.81 -1.08; O 1.77 -1.57 -2.03; In 3.08 0.26 -1.02; O -1.90 -2.38 1.54", "H's_wavenumbers_cm⁻¹": [1778, 1606, 910, 861, 670, 604], "formation_energy_eV": {"r²SCAN": 3.87, "HSE06": 3.79, "DD-PBE0": 3.81, "HISS": 4.01, "HSE06, relaxed": 3.78}, "formation_energy_at_the_chosen_site,_before_it_settles_eV": {"r²SCAN": 4.88, "HSE06": 4.65, "DD-PBE0": 4.66, "HISS": 4.82, "HSE06, relaxed": 4.65}, "to_add_for_a_free_energy_eV": {"for its O, against 0.2 bar of O₂": {"100 °C": -0.39}, "for its H, against 0.05 bar of H₂": {"100 °C": 0.63}, "note": "Those two gases can't be in equilibrium together. In H₂, water sets a far lower potential for O, which wasn't calculated."}}], "level_(+2/0)_from_the_conduction_edge_eV": {"r²SCAN": 0.73, "HSE06": 0.59, "DD-PBE0": 0.13, "HISS": 0.24, "HSE06, relaxed": 0.56}, "stable_charge_at_the_conduction_edge,_before_any_hop": {"r²SCAN": "+2", "HSE06": "+2", "DD-PBE0": "+2", "HISS": "+2", "HSE06, relaxed": "+2"}, "those_methods_agree_on_it": true, "formation_energy_of_this_site's_vacancy_with_no_H,_before_any_settling_elsewhere,_by_charge_eV": {"+2": {"r²SCAN": 3.34, "HSE06": 3.61, "DD-PBE0": 4.66, "HISS": 4.89, "HSE06, relaxed": 3.67}, "0": {"r²SCAN": 3.74, "HSE06": 3.49, "DD-PBE0": 3.58, "HISS": 3.91, "HSE06, relaxed": 3.49}}, "energy_of_filling_it_from_H₂,_for_each_H,_with_electrons_at_the_conduction_edge_eV": {"from charge 0 to 0": {"r²SCAN": 0.57, "HSE06": 0.58, "DD-PBE0": 0.54, "HISS": 0.46, "HSE06, relaxed": 0.58}, "from charge +2 to 0": {"r²SCAN": 0.77, "HSE06": 0.52, "DD-PBE0": 0.0, "HISS": -0.03, "HSE06, relaxed": 0.49}}, "repeats": [{"method": "Exact exchange with RPA correlation in our DFT code, on r²SCAN's orbitals, with a screening cutoff of 200 eV and at the same k-point and structures. The program warns of so coarse a mesh, but in one InGaZnO₄ cell a 2×2×2 one moved a level and two barriers by under 0.01 eV (about 1% of a barrier). The gap and the edge are G₀W₀'s, on r²SCAN, with a 2×2×2 mesh and a screening cutoff of 100 eV, and the images' correction is r²SCAN's.", "cell's_gap_eV": 2.99, "level_(+2/0)_from_the_conduction_edge_eV": 0.16}], "notes": ["At charge +2, the film doesn't go back once the defect is undone, but in r²SCAN stays 0.07 eV over where it began.", "At charge 0, it settled outside the places or the bonding that were searched, and the values are for where it went.", "At charge 0, the film doesn't go back once the defect is undone, but in r²SCAN stays 0.07 eV over where it began."], "note_on_the_runs": "A run of rough relaxations has up to four, with the time of all and the steps of the longest.", "run_times": ["rough r²SCAN relaxations of a search, in our DFT code, 36 runs (168 to 169 atoms): 52 to 755 s each on 8 vCPUs (AMD EPYC, Intel Xeon).", "relaxations with a learned potential, and not DFT, 2 runs (169 atoms): 3 to 4 s each on one shared H100.", "r²SCAN relaxation and single point, in our DFT code, 6 runs (168 to 169 atoms): 157 to 298 s each on 8 vCPUs (AMD EPYC, Intel Xeon).", "single points in HSE06, DD-PBE0, HISS, with the search for lower states, in our DFT code, 3 runs (168 to 169 atoms): 38 to 53 s each on one H200.", "HSE06 relaxation and single point, in our DFT code, 4 runs (168 to 169 atoms): 19 to 32 s each on one H200.", "r²SCAN force constants by finite differences, in our DFT code, 3 runs (168 to 169 atoms): 307 to 639 s each on 8 vCPUs (AMD EPYC).", "single points in HSE06, DD-PBE0, HISS, with the search for lower states, in our DFT code (169 atoms): 52 s on one H100.", "the molecule O₂ in each method, in our DFT code (2 atoms): 229 s on 8 vCPUs (AMD EPYC).", "the molecule H₂ in each method, in our DFT code (2 atoms): 53 s on one H200.", "single point with r²SCAN, then GW, in our DFT code (168 atoms): 45 s on one H200.", "single point with r²SCAN, then the RPA, in our DFT code (169 atoms): 95 s on one H100.", "single point with r²SCAN, then the RPA, in our DFT code (169 atoms): 102 s on one H200.", "single points in r²SCAN, HSE06, DD-PBE0, HISS, with the search for lower states, in our DFT code (168 atoms): 119 s on one H200.", "single points in HSE06, with the search for lower states, in our DFT code (168 atoms): 36 s on one H200."]}